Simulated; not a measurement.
{"formula": "Ti5VC3", "space_group": "C2/m", "property": "surface energy and work function", "of": {"face": "(1 1 0)", "termination": "Ti, with Ti at 0.36 Å and 2 C at 0.58 Å beneath it as cut"}, "method": {"name": "r²SCAN on a slab", "program": "dft", "known_error": "In our r²SCAN tests, work functions were 0.2 eV too low on average and up to 0.7 (37 faces of 16 crystals), and five elements' mean surface energies within 21% of measurement; compounds' are untested."}, "notes": ["The surface stress is rough: in our test on one face of a metal, it went from 0.8 to 1.9 N/m with the mesh and the thickness.", "The cut breaks 40.4 Ti–Ti (2.78 to 3.49 Å), 14.3 Ti–C (2.11 to 2.12 Å) and 4.8 Ti–V (2.98 Å) bonds per nm², for the two new faces together.", "The slab is bare and stoichiometric. A learned potential (PET-OMat) chose its cut and starting positions, from which r²SCAN relaxed it. A reconstruction may have been missed, and no other thickness was tried."], "structure": {"cell": {"a": 9.318, "b": 7.111, "c": 7.593, "beta": 114.23}, "sites": [["Ti", "4g", 0, 0.2978, 0], ["Ti", "4i", 0.232, 0, 0.0309], ["Ti", "4i", 0.4369, 0, 0.6369], ["Ti", "8j", 0.1684, 0.2022, 0.6648], ["V", "4i", 0.0955, 0, 0.2973], ["C", "2a", 0, 0, 0], ["C", "2c", 0, 0, 0.5], ["C", "4i", 0.3264, 0, 0.334], ["C", "4i", 0.3336, 0, 0.8327]], "relaxed_in": "r²SCAN", "starting_structure": "a calculated one from the Alexandria database", "slab": {"atoms": 36, "thickness_A": 10.9, "surface_cell": {"a": 5.86, "b": 7.59, "gamma": 109.0}}}, "values": {"surface_energy_J_per_m2": 2.76, "work_function_eV": 3.46, "tensile_surface_stress_averaged_over_directions_N_per_m": 1.5, "outer_atoms_move_out_from_slab_middle_A": {"Ti": -0.19}}, "ground_state": {"method": "r²SCAN", "program": "dft", "energy_above_hull_meV_per_atom": 58, "magnetic_order": "none"}, "run_times": {"this_property": ["The learned potential PET-OMat, first guess at the structure, which DFT may not use (18 atoms): 9 s on 4 vCPUs (AMD EPYC).", "The learned potential PET-OMat, screening and relaxations of candidate slabs, 4 runs: from 82 s (at most 112 atoms, 1 face) to 15 min (at most 112 atoms, 13 faces) on 16 vCPUs, summing to 21 min.", "r²SCAN relaxation in a fixed cell, 4 runs (cell with vacuum): from 37 s (36 atoms, 49 k-points, 5 steps) to 3.3 min (72 atoms, 28 k-points, 6 steps) on 16 vCPUs, summing to 6.9 min.", "r²SCAN single point, 8 runs: from 43 s (18 atoms, 912 k-points) to 2.7 min (72 atoms, 50 k-points, cell with vacuum) on 16 vCPUs, summing to 12 min.", "Together these used 11 vCPU-hours.", "These runs were for 4 cuts of its faces together."]}}